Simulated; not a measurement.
{"formula": "Mg2AlVO6", "space_group": "R3", "property": "relaxed structure and formation energy", "method": {"name": "r²SCAN", "program": "dft", "known_error": "On oxides and halides in our tests, it missed measured formation enthalpies by 0.07 eV per atom and volumes by 1% on average. Its competing phases and elements may have used any of our builds. Put on one zero, their energies agreed within 0.13 meV per atom in nine of ten, but about one magnetic run in fifty ended in another state."}, "notes": ["A learned potential took the relaxation's first steps, and DFT finished it. No distortion of lower symmetry was looked for, except any that an order of spins or orbitals brings, so the crystal may be unstable against one.", "The hull is built from a list of measured and predicted phases of these elements, in the same method. Most of those were relaxed by a learned potential and then loosely by DFT, which in a few left the potential's cell as it was.", "In our tests the cohesive energies of 22 transition metals missed by 0.4 eV per atom on average, and a compound carries its elements' errors in proportion.", "A label such as Mg1 counts that element's sites, in the structure's order.", "The formation energy is relative to hcp Mg, fcc Al, bcc V and O₂ molecules.", "Our list of phases has no other structure of this formula, so none was compared.", "In our tests on thirteen oxides of pentavalent V, the gap in r²SCAN was from 13% narrower than the measured one to 30% wider, and more often wider."], "values": {"formation_energy_eV_per_atom": -2.872, "energy_above_hull_meV_per_atom": 113, "cohesive_energy_eV_per_atom": 5.74, "band_gap_eV": 2.31, "gap_is_direct": false, "least_direct_gap_eV": 2.4, "density_g_per_cm3": 3.91, "volume_Å3_per_atom": 9.46, "magnetic_order": "none", "dimensions_of_bonding": 3, "is_polar": true, "nearest_neighbours_Å": {"V–O": 1.78, "Al–O": 1.81, "Mg–O": 1.99}, "neighbours": {"Mg1": "6 O at 2.07 Å [MgO₆ octahedron, angles 78 to 106°]", "Mg2": "6 O (3 at 1.99 and 3 at 2.17 Å) [MgO₆ octahedron, angles 75 to 110°]", "Al": "6 O (3 at 1.81 and 3 at 2.08 Å) [AlO₆ octahedron, uneven bonds, angles 79 to 102°]", "V": "6 O (3 at 1.78 and 3 at 2.03 Å) [VO₆ octahedron, uneven bonds, angles 80 to 99°]", "O1": "1 Al at 1.81 Å, 2 Mg at 1.99 and 2.07 Å and 1 V at 2.03 Å", "O2": "1 V at 1.78 Å, 2 Mg at 2.07 and 2.17 Å and 1 Al at 2.08 Å"}, "shortest_distances_of_other_pairs_Å": {"Mg–V": 2.77, "Mg–Al": 2.94, "Mg–Mg": 3.55, "Al–V": 3.6}, "lowest_mixture_of_other_formulas": [{"formula": "Mg3V2O8", "space_group": "Cmce", "share_of_atoms": 0.65, "formation_energy_eV_per_atom": -2.839, "structure_is_from": "the Materials Project"}, {"formula": "MgAl2O4", "space_group": "Fd-3m", "share_of_atoms": 0.35, "formation_energy_eV_per_atom": -3.254, "structure_is_from": "the Materials Project"}], "energy_above_that_mixture_meV_per_atom": 113}, "structure": {"cell": {"a": 4.979, "c": 13.22}, "sites": [["Mg", "3a", 0, 0, 0], ["Mg", "3a", 0, 0, 0.4904], ["Al", "3a", 0, 0, 0.7127], ["V", "3a", 0, 0, 0.2098], ["O", "9b", 0.0509, 0.7027, 0.7738], ["O", "9b", 0.0534, 0.3372, 0.2735]], "relaxed_in": "r²SCAN", "before_relaxation": {"source": "a calculated one from the Alexandria database", "space_group": "R3", "cell": {"a": 5.036, "c": 13.377}, "sites": [["Mg", "3a", 0, 0, 0], ["Mg", "3a", 0, 0, 0.4926], ["Al", "3a", 0, 0, 0.7129], ["V", "3a", 0, 0, 0.2096], ["O", "9b", 0.0516, 0.7039, 0.776], ["O", "9b", 0.0545, 0.3398, 0.2761]]}}, "notes_on_the_results": {"notes": ["Through its 6 O, Mg1 shares a face with 1 V, edges with 3 Al, and corners with 6 Mg (Mg–O–Mg 121 to 122°) and 3 V. Through its 6 O, Mg2 shares a face with 1 Al, edges with 3 V, and corners with 6 Mg (Mg–O–Mg 121 to 122°) and 3 Al. Through its 6 O, Al shares a face with 1 Mg, edges with 3 Mg, and corners with 3 Mg and 6 V. Through its 6 O, V shares a face with 1 Mg, edges with 3 Mg, and corners with 3 Mg and 6 Al.", "No moments survive from a start with parallel spins.", "The band gap is indirect, from a point near k = (0, 0, 0.67) to the zone-boundary point k = (0.5, 0, 0.5). The least direct gap lies at a point near k = (0, 0, 0.8). Here k is in the reciprocal axes of the conventional cell."]}, "run_times": {"relaxation_and_ground_state": ["The learned potential PET-OMat, first guess at the structure, which DFT may not use (10 atoms): 10 s on 4 vCPUs (AMD EPYC).", "r²SCAN single point, 2 runs (10 atoms): 9 s (100 k-points, spin-polarised) and 10 s (432 k-points) on 4 vCPUs (AMD EPYC).", "r²SCAN relaxation (10 atoms, 100 k-points, 7 steps): 10 s on 4 vCPUs (AMD EPYC).", "r²SCAN single point with band energies, 3 runs (10 atoms, 100 k-points): from 7 s (bands at 30 k-points) to 18 s (bands at 147 k-points) on 4 vCPUs (AMD EPYC), summing to 32 s.", "Together these used 4.7 vCPU-minutes."]}}